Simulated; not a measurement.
{"material": "amorphous Al₅₈Si₂₄Zr₁₈ oxide", "family": "amorphous high-κ oxides", "design": {"base": "Al", "second": "Zr", "second_percent": 18, "third": "Si", "third_percent": 24, "fourth": null, "fourth_percent": 0, "nitrogen": 0}, "nominal_atomic_percent": {"Al": 21.4, "O": 63.1, "Si": 8.86, "Zr": 6.64}, "method": "The learned potential PET-MAD-S 1.6 cooled 6 melts of about 102 atoms (starting temperature 3700 to 4200 K) at 80 to 92 K/ps, with its pressure corrected to DFT's, to 45% of their starting temperature, and then to 300 K in a few ps. r²SCAN+rVV10 then relaxed each glass's atoms and volume at 0 K. Springs kept the hot anions from pairing. So fast a quench leaves more disorder than a real glass has, and the composition may really crystallise or unmix. VASP then calculated the cells in r²SCAN+rVV10 at one k-point, without spin. A cell counts as relaxed if no force is over 0.15 eV/Å. A learned potential proposes how the ions follow a strain or a field, and directions in which it slides are pinned. That can leave one cell's modulus a fifth too high. The moduli are Voigt's averages, an upper bound. Neighbours are counted within 1.32 times the cation's usual distance to its three nearest anions, and their means are over the cations. The mean bond length averages each kind of bond's median. The formation energy is from the elements' crystals and molecules, whose runs had their own cutoff and k-meshes, with no correction. The electrons' responses are plain r²SCAN's. The spectrum is of independent electrons on a finer mesh, with the empty bands raised by HSE06's shift. Tauc's line is fitted where α is 30,000 to 200,000 per cm, and no gap is given where it ends well below the cells' lowest transitions. The index is at 633 nm, from ε∞ in a finite field, with that spectrum's dispersion.", "check_against_measurements": {"summary": "Against measurements on dense films and bulk glasses of oxides and oxynitrides, this method's mean error, and its root-mean-square error in a change, were: density 1% low and 5% (45 cases); Young's modulus 18% low and 21% (29 cases); index 1% high and 3% (34 cases); dielectric constant κ 3% low and 37% (76 cases); Tauc gap 13% low and 23% (31 cases, and 1 with no value). Over amorphous materials of all sorts, they were 1% high and 2% for 50 bond lengths, and 1% high and 13% for 53 coordination numbers. No formation energy or thermal conductivity was compared.", "properties": {"density": {"bar": "met", "least_change_taken_as_resolved": "12%"}, "Young's modulus": {"bar": "missed, with an error in a change of 21% (23% among films), against a bar of 11% and 64% for predicting no change", "least_change_taken_as_resolved": "26%"}, "refractive index": {"bar": "missed, with an error in a change of 4.1% among films, against a bar of 3.5% and 19% for predicting no change", "least_change_taken_as_resolved": "7%"}, "dielectric constant κ": {"bar": "missed, with an error in a change of 37% (45% among films), against a bar of 15% and 90% for predicting no change", "least_change_taken_as_resolved": "57%"}, "Tauc gap": {"bar": "missed, with an error in a change of 23%, against a bar of 9% and 39% for predicting no change", "least_change_taken_as_resolved": "26%"}, "mean bond length": {"bar": "missed, with an error in a change of 2.7% among films, against a bar of 2% and 22% for predicting no change", "least_change_taken_as_resolved": "4%"}, "mean coordination number": {"bar": "missed, with an error in a change of 13% (15% among films), against a bar of 10% and 69% for predicting no change", "least_change_taken_as_resolved": "17%"}}}, "density_g_per_cm3": {"mean": 3.444, "standard_error": 0.053, "cells": 6}, "youngs_modulus_gpa": {"mean": 125.981, "standard_error": 4.835, "cells": 6}, "refractive_index": {"mean": 1.733, "standard_error": 0.018, "cells": 4}, "static_dielectric_constant": {"mean": 9.024, "standard_error": 0.624, "cells": 4}, "tauc_gap_ev": {"mean": 5.537, "standard_error": 0.083, "cells": 4}, "mean_coordination": {"mean": 4.762, "standard_error": 0.047, "cells": 6}, "mean_bond_length_angstrom": {"mean": 1.855, "standard_error": 0.005, "cells": 6}, "formation_energy_ev_per_atom": {"mean": -3.211, "standard_error": 0.004, "cells": 6}, "reuss_lower_bound_on_youngs_modulus_gpa": 118.559, "neighbours": {"Al": {"O": {"number": 4.545, "median_distance_angstrom": 1.806}}, "O": {"Al": {"number": 1.546, "median_distance_angstrom": 1.806}, "Si": {"number": 0.559, "median_distance_angstrom": 1.632}, "Zr": {"number": 0.68, "median_distance_angstrom": 2.151}}, "Si": {"O": {"number": 4.019, "median_distance_angstrom": 1.632}}, "Zr": {"O": {"number": 6.439, "median_distance_angstrom": 2.151}}}, "spectrum": {"note": "Near and below the gap it includes the defect states that so fast a quench leaves.", "photon_energy_ev": [4.5, 5.0, 5.5, 6.0, 6.5, 7.0, 7.5, 8.0, 8.5], "epsilon_2": [0.001, 0.002, 0.032, 0.14, 0.463, 0.936, 1.385, 1.762, 2.035]}, "notes_on_the_results": {"remarks": ["HSE06's highest filled and lowest empty levels at Γ, which may be a defect's, lie 4.69, 5.67, 4.94, 5.14 eV apart in the cells. It puts the six levels on each side of the gap 1.22 eV further apart, on average, than r²SCAN does.", "Tauc's line is fitted to the cells' mean r²SCAN spectrum of independent electrons, raised by that much, where α is 30,000 to 200,000 cm⁻¹. α first reaches 10,000 cm⁻¹ at 5.85 eV and 100,000 cm⁻¹ at 6.75 eV.", "The cells' own indices are 1.769, 1.756, 1.698, 1.707, and those cells' mean density is 3.426 g/cm³."]}, "run_times": ["melt and quench on the learned potential PET-MAD-S 1.6 (with VASP's single points, to correct its pressure), 6 runs (100 to 103 atoms): 4,737 to 6,498 s each on 4 vCPUs (AMD EPYC).", "r²SCAN+rVV10 relaxation in VASP, 6 runs (100 to 103 atoms): 136 to 850 s each on 16 vCPUs (AMD EPYC, Intel Xeon).", "r²SCAN response to a field in VASP, 4 runs (100 to 103 atoms): 508 to 2,015 s each on 16 vCPUs (AMD EPYC, Intel Xeon).", "r²SCAN+rVV10 force constants in VASP, 4 runs (100 to 103 atoms): 256 to 538 s each on 16 vCPUs (AMD EPYC).", "r²SCAN+rVV10 elastic constants in VASP, 6 runs (100 to 103 atoms): 590 to 1,055 s each on 16 vCPUs (AMD EPYC, Intel Xeon).", "HSE06 levels in VASP, 4 runs (100 to 103 atoms): 132 to 207 s each on 16 vCPUs (AMD EPYC).", "r²SCAN optical spectrum in VASP, 4 runs (100 to 103 atoms): 444 to 704 s each on 16 vCPUs (AMD EPYC)."]}